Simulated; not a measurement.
{"formula": "CaPtAs2", "space_group": "P2/m", "property": "band gap", "method": {"name": "HSE06, without phonons or spin–orbit coupling, but for the values that name the coupling", "program": "dft", "known_error": "In our tests HSE06 closed several narrow gaps, of up to 0.3 eV, and an optical one of 0.75 eV. A zero can also be false where the real crystal has a lower symmetry."}, "structure": {"cell": {"a": 4.747, "b": 3.977, "c": 4.681, "beta": 99.86}, "sites": [["Ca", "1a", 0, 0, 0], ["Pt", "1g", 0.5, 0, 0.5], ["As", "2n", 0.2463, 0.5, 0.6507]], "relaxed_in": "r²SCAN", "starting_structure": "a calculated one from the Alexandria database"}, "values": {"band_gap_eV": 0.0, "band_gap_with_spin_orbit_eV": 0.0}, "ground_state": {"method": "r²SCAN", "program": "dft", "energy_above_hull_meV_per_atom": 77, "band_gap_eV": 0.0, "band_gap_with_spin_orbit_eV": 0.0, "magnetic_order": "none"}, "notes_on_the_results": {"notes": ["When HSE06 is made self-consistent with spin–orbit coupling, there is still no gap."]}, "run_times": {"this_property": ["HSE06 single point with band energies (4 atoms, 192 k-points, bands at 4 k-points): 12 s on 16 vCPUs (Intel Xeon).", "r²SCAN+SOC single point with band energies (4 atoms, 288 k-points, with a search for the band edges over many further k-points): 20 s on 16 vCPUs (Intel Xeon).", "HSE06+SOC single point with band energies (4 atoms, 192 k-points, bands at 3 k-points): 84 s on 16 vCPUs (Intel Xeon).", "Together these used 31 vCPU-minutes."]}}